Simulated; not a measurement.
{"formula": "YNiAs", "space_group": "P6_3/mmc", "property": "relaxed structure and formation energy", "method": {"name": "r²SCAN", "program": "dft", "known_error": "On compounds other than oxides and halides in our tests, it missed measured formation enthalpies by 0.06 eV per atom and volumes by 1.6% on average. Its competing phases and elements may have used any of our builds. Put on one zero, their energies agreed within 0.13 meV per atom in nine of ten, but about one magnetic run in fifty ended in another state."}, "notes": ["A learned potential took the relaxation's first steps, and DFT finished it. No distortion of lower symmetry was looked for, except any that an order of spins or orbitals brings, so the crystal may be unstable against one.", "The hull is built from a list of measured and predicted phases of these elements, in the same method. Most of those were relaxed by a learned potential and then loosely by DFT, which in a few left the potential's cell as it was.", "In our tests the cohesive energies of 22 transition metals missed by 0.4 eV per atom on average, and a compound carries its elements' errors in proportion.", "The states at the Fermi level are averaged over about 0.1 eV.", "A label such as Y1 counts that element's sites, in the structure's order.", "The formation energy is relative to hcp Y (ferromagnetic in r²SCAN, unlike the real metal; the moments lower that metal by about 40 meV per Y atom), ferromagnetic fcc Ni and black As (not its usual form)."], "caution": "Some of these results are doubtful; see the notes after them.", "structure": {"cell": {"a": 4.026, "c": 15.497}, "sites": [["Y", "2a", 0, 0, 0], ["Y", "2b", 0, 0, 0.25], ["Ni", "4f", "1/3", "2/3", 0.1319], ["As", "4f", "1/3", "2/3", 0.6216]], "relaxed_in": "r²SCAN", "before_relaxation": {"source": "a calculated one from the Open Quantum Materials Database", "space_group": "P6_3/mmc", "cell": {"a": 4.06, "c": 15.419}, "sites": [["Y", "2a", 0, 0, 0], ["Y", "2b", 0, 0, 0.25], ["Ni", "4f", "1/3", "2/3", 0.1329], ["As", "4f", "1/3", "2/3", 0.6211]]}}, "values": {"formation_energy_eV_per_atom": -1.172, "energy_above_hull_meV_per_atom": 39, "cohesive_energy_eV_per_atom": 5.05, "band_gap_eV": 0.0, "states_at_fermi_level_per_eV_per_atom": 0.39, "unenhanced_sommerfeld_coefficient_mJ_per_K2_per_mol_of_atoms": 0.91, "density_g_per_cm3": 6.79, "volume_Å3_per_atom": 18.13, "magnetic_order": "none", "dimensions_of_bonding": 3, "is_polar": false, "nearest_neighbours_Å": {"Ni–As": 2.33, "Y–Ni": 2.96, "Y–As": 2.99}, "neighbours": {"Y1": "6 As at 2.99 Å and 6 Ni at 3.10 Å [YAs₆ octahedron, angles 85 to 95°]", "Y2": "6 Ni at 2.96 Å and 6 As at 3.06 Å [YAs₆ trigonal prism]", "Ni": "3 As at 2.33 Å and 6 Y (3 at 2.96 and 3 at 3.10 Å) [NiAs₃ trigonal plane]", "As": "3 Ni at 2.33 Å and 6 Y (3 at 2.99 and 3 at 3.06 Å)"}, "shortest_distances_of_other_pairs_Å": {"Ni–Ni": 3.66, "Y–Y": 3.87}, "lowest_mixture_of_other_formulas": [{"formula": "YAs", "space_group": "Fm-3m", "share_of_atoms": 0.667, "formation_energy_eV_per_atom": -1.816, "structure_is_from": "the Materials Project"}, {"formula": "Ni", "share_of_atoms": 0.333}], "energy_above_that_mixture_meV_per_atom": 39}, "notes_on_the_results": {"notes": ["Through its 6 As, each Y shares faces with 2 Y, edges with 6 Y and 6 Ni, and corners with 12 Y (Y–As–Y 135°) and 6 Ni. Through its 3 As, Ni shares edges with 6 Y, and corners with 6 Y and 6 Ni (Ni–As–Ni 120°).", "Another structure of this formula, one from the Materials Project in space group P-6m2, lies 5 meV per atom above the crystal, which counts as a tie, and has nearly the same volume.", "The relaxed crystal is itself among the listed phases, one built by analogy with a form of DyNiAs.", "No lower state came from starting with parallel or opposed spins."]}, "run_times": {"relaxation_and_ground_state": ["The learned potential PET-OMat, first guess at the structure, which DFT may not use (12 atoms): 9 s on 4 vCPUs (AMD EPYC).", "r²SCAN single point, 10 runs (12 atoms): from 11 s (243 k-points, light settings) to 37 s (243 k-points, spin-polarised, light settings) on 4 vCPUs (Intel Xeon), summing to 4.1 min.", "r²SCAN single point, 2 runs (24 atoms, 150 k-points, spin-polarised, light settings): 28 to 48 s each on 16 vCPUs (Intel Xeon).", "r²SCAN relaxation (12 atoms, 243 k-points, 5 steps): 17 s on 16 vCPUs (Intel Xeon).", "r²SCAN single point with band energies (12 atoms, 300 k-points, bands at 108 k-points): 5 s on 16 vCPUs (AMD EPYC).", "Together these used 43 vCPU-minutes."]}}